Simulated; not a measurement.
{"formula": "BS", "space_group": "R-3m", "property": "point defect", "of": {"defect": "F on S's site"}, "method": {"name": "HSE06 supercell at one k-point, with the atoms held where r²SCAN+rVV10 left them after a search in PBEsol, and corrected for its size", "program": "VASP 6.6.1, with our DFT code for the band gap and the permittivities, and pydefect 0.10.1 for the correction", "known_error": "Twenty donors' levels were 0.13 eV from measured ones on average, but the eight deeper than 0.1 eV were 0.3 off and the worst 1.2."}, "notes": ["Charges from +1 to −1 were calculated, in a supercell of 64 atoms whose images lie 9.8 Å apart. There, at one mean-value k-point, away from Γ, VASP relaxed nine defect structures with PBEsol, and then, with r²SCAN+rVV10, the best at each charge that the defect held. A relaxation stops, often at its first step in the second functional, once it is predicted to gain under 4 meV more in the first or 8 meV in the second, and that gain is counted. One that runs out of steps may have up to 50 meV left. The size correction (after Kumagai and Oba) uses a static permittivity of 4.0 to 7.6 by axis.", "Only the nearest neighbours are listed, so longer bonds may be left out.", "The remaining notes are on the crystal's structure and ground state.", "The gap in r²SCAN+rVV10 is typically 20 to 30% too narrow, by our tests."], "caution": "Some of these results are doubtful; see the notes after them.", "values": {"host_band_gap_eV": 2.96, "stable_charges": [1, 0, -1], "transition_levels": [{"charges": "+1/0", "above_valence_band_eV": 1.09, "below_conduction_band_eV": 1.86}, {"charges": "0/-1", "above_valence_band_eV": 2.06, "below_conduction_band_eV": 0.89}]}, "structure": {"cell": {"a": 3.05, "c": 20.446}, "sites": [["B", "6c", 0, 0, 0.0415], ["S", "6c", 0, 0, 0.251]], "relaxed_in": "r²SCAN+rVV10", "starting_structure": "a calculated one from the Open Quantum Materials Database"}, "ground_state": {"method": "r²SCAN+rVV10", "program": "our DFT code", "energy_above_hull_meV_per_atom": 0, "magnetic_order": "none"}, "notes_on_the_results": {"notes": ["VASP then ran HSE06 on three of the defect's structures and on the perfect cell, with the atoms held. Those are the states that were stable in r²SCAN or might become so, and the hybrid hasn't tested any other charge. The valence-band top is the perfect cell's highest level, moved by r²SCAN's step from its k-point to the true top, and the gap of 3.0 eV is HSE06's by our DFT code.", "As the Fermi level rises through the gap, the defect's charge goes from +1 to 0, then −1. (+1/0) lies 1.09 eV above the valence-band top and 1.86 eV below the conduction-band bottom. (0/−1) lies 2.06 eV above the valence-band top and 0.89 eV below the conduction-band bottom.", "Counting from the valence-band top, the study from r²SCAN+rVV10's energies, in the same gap, has (+1/0) at 1.00 eV; (0/−1) at 2.05 eV.", "At a charge of +1, it has 1 B at 1.46 Å, where S had 3 B at 1.95 Å (of which 2 B are now 2.38 Å away), and lies 0.5 Å off the site. At a charge of 0, with one unpaired electron and 61% of the atoms' spin on two B, it has 1 B at 1.44 Å, where S had 3 B at 1.95 Å (of which 2 B are now 2.44 Å away), and lies 0.5 Å off the site. At a charge of −1, it has 1 B at 1.41 Å, where S had 3 B at 1.95 Å (of which 2 B are now 2.60 Å away), and lies 0.8 Å off the site.", "HSE06 often makes so wide a gap too narrow, by a few tenths of an eV or, in the widest, by over 2 eV, so levels may lie further from one edge or both than is given, and one just inside the true gap may be missed."]}, "run_times": {"this_property": ["Our DFT code, r²SCAN single point, 2 runs (4 atoms): 2 s (200 k-points) and 3 s (722 k-points) on 4 vCPUs (Intel Xeon 6975P-C).", "Our DFT code, r²SCAN single point with band energies, 3 runs (4 atoms): from 5 s (200 k-points, bands at 34 k-points) to 12 s (200 k-points, bands at 105 k-points) on 4 vCPUs, summing to 22 s.", "Our DFT code, HSE06 single point with band energies (4 atoms, 200 k-points, bands at 3 k-points): 14 s on 16 vCPUs (AMD EPYC).", "Our DFT code, r²SCAN DFPT Γ-point phonons, permittivity and Born charges with their ground state (4 atoms, 200 k-points, further k-points of its own for the field's response): 16 s on 4 vCPUs (AMD EPYC).", "pydefect, finite-size charge corrections, 9 runs: 2 to 3 s each on 4 vCPUs (AMD EPYC), summing to 23 s.", "Its runs, timed or not, include those on the perfect crystal, and the semilocal search for the defect's structures."]}}